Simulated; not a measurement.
{"formula": "BSb", "space_group": "F-43m", "property": "an insulator's quasiparticle gap, as photoemission measures it", "method": {"name": "a repeat of G₀W₀, starting from the crystal as relaxed in r²SCAN", "program": "VASP 6.6.1", "settings": {"start": "r²SCAN"}, "as_run": ["G₀W₀ was repeated only on a coarser k-mesh and with the smaller bases, with no estimate of the repeat's own error. The corrections for finer meshes and for the largest basis are our DFT code's in both results, and are unchecked."], "by_quantity": ["band gap, least direct gap: G₀W₀ from r²SCAN"], "the_first_calculation_in_general": "One step of many-body perturbation theory corrects a starting functional's band edges for screened exchange and correlation. Excitons, phonons and spin–orbit coupling, which usually lower absorption edges, are left out. Started from r²SCAN it averaged 0.1 eV above 24 simple solids' measured gaps, and started from HSE06 0.3, scattering by 0.2. From r²SCAN, shallow filled d levels left gaps too narrow, by 1.4 eV in CuCl and 0.5 in ZnO, probably partly because our basis is incomplete. Our DFT code calculates the quasiparticle levels. Our own scripts extrapolate them in plane waves and k-points, interpolate the corrections onto the crystal's denser bands, and for heavy atoms may estimate spin–orbit coupling from its effect in r²SCAN."}, "notes": ["VASP repeated G₀W₀ from r²SCAN on the ground state's structure, with its own PAW files, on 128 k-points. VASP also repeated the runs that extrapolate the basis, up to a cutoff of 400 eV in the screening, on a coarse mesh. The corrections for finer meshes and higher cutoffs are our DFT code's."], "caution": "Some of these results are doubtful; see the notes after them.", "values": {"band_gap_by_G₀W₀_from_r²SCAN_in_eV": 1.32, "least_direct_gap_by_G₀W₀_from_r²SCAN_in_eV": 3.36, "excess_of_the_least_direct_gap_over_the_band_gap_by_G₀W₀_from_r²SCAN_in_eV": 2.04}, "structure": {"cell": {"a": 5.248}, "sites": [["B", "4a", 0, 0, 0], ["Sb", "4c", 0.25, 0.25, 0.25]], "relaxed_in": "r²SCAN", "starting_structure": "a calculated one from the Materials Project"}, "notes_on_the_results": {"notes": ["Band gap by G₀W₀: 1.32 eV with VASP's runs in place of those of our DFT code, against 1.31 from our DFT code alone. The least direct gap is 3.36 eV, against 3.32.", "G₀W₀ was repeated only on a coarser k-mesh and with the smaller bases, with no estimate of the repeat's own error. The corrections for finer meshes and for the largest basis are our DFT code's in both results, and are unchecked."]}, "run_times": {"this_calculation": ["VASP, G₀W₀@r²SCAN quasiparticle energies with their ground state, 4 runs (2 atoms): from 26 s (16 k-points, 96 bands, 100 eV screening cutoff) to 88 s (128 k-points, 96 bands, 100 eV screening cutoff) on 16 vCPUs, summing to 4.1 min."]}}